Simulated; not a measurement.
{"formula": "Sc6HfZr2", "space_group": "C2/m", "property": "electric field gradients and quadrupole couplings", "method": {"name": "r²SCAN", "program": "dft", "known_error": "In our tests on 74 crystals, none a known magnet or with a U, 83 quadrupole couplings lay typically 10% from the measured ones, but small ones can be far off, and in four salts with nearly degenerate d orbitals Fe's Mössbauer splittings were mostly 1.6 to 3 times too large."}, "notes": ["The gradients are for atoms at rest. Vzz is the tensor's principal value of largest size. A coupling is the size of eQVzz/h, for the isotope's tabulated quadrupole moment Q (Stone, IAEA, INDC(NDS)-0833, 2021). A site's number counts its element's sites in the structure's order.", "Spin–orbit coupling is left out, which can move the gradients at and beside Hf. In our tests it moved some heavy elements' by next to nothing, and Bi's in Bi₂Se₃ by over half.", "The gradients are those of the magnetic state, whose order, uneven filling of the orbitals or slight distortion can give a site a gradient or an asymmetry that the structure's symmetry forbids. Where it makes a site's atoms differ, the largest is given. An NQR line leaves out the hyperfine field of that order, which would split it."], "caution": "Some of these results are doubtful; see the notes after them.", "values": {"sites": {"Sc1": {"Vzz_1e21_V_per_m2": -0.62, "asymmetry": 0.09, "Vzz_axis": "at 40° to its shortest bond (to Zr)", "isotope": "45Sc", "quadrupole_coupling_size_MHz": 3.32, "highest_NQR_line_MHz": 0.711}, "Sc2": {"Vzz_1e21_V_per_m2": -0.64, "asymmetry": 0.1, "Vzz_axis": "along a", "isotope": "45Sc", "quadrupole_coupling_size_MHz": 3.39, "highest_NQR_line_MHz": 0.725}, "Sc3": {"Vzz_1e21_V_per_m2": -0.27, "asymmetry": 0.18, "Vzz_axis": "at 32° to its shortest bond (to Zr)", "isotope": "45Sc", "quadrupole_coupling_size_MHz": 1.45, "highest_NQR_line_MHz": 0.309}, "Hf": {"Vzz_1e21_V_per_m2": 12.9, "asymmetry": 0.22, "isotope": "177Hf", "quadrupole_coupling_size_MHz": 1055, "highest_NQR_line_MHz": 225}, "Zr": {"Vzz_1e21_V_per_m2": 5.36, "asymmetry": 0.14, "isotope": "91Zr", "quadrupole_coupling_size_MHz": 22.8, "highest_NQR_line_MHz": 6.82}}}, "structure": {"cell": {"a": 15.908, "b": 3.253, "c": 10.901, "beta": 129.62}, "sites": [["Sc", "4i", 0.0342, 0, 0.7421], ["Sc", "4i", 0.3005, 0, 0.9253], ["Sc", "4i", 0.3672, 0, 0.4085], ["Hf", "2a", 0, 0, 0], ["Zr", "4i", 0.3351, 0, 0.6697]], "relaxed_in": "r²SCAN", "starting_structure": "a calculated one from the Alexandria database"}, "ground_state": {"method": "r²SCAN", "program": "dft", "energy_above_hull_meV_per_atom": 39, "magnetic_order": "ferromagnetic", "kind_of_order_is_decided_in_this_method": false}, "notes_on_the_results": {"notes": ["At Hf and Zr, a coarser mesh of k-points may change the gradient by up to a quarter, or by 0.04 × 10²¹ V/m² where it is small.", "The remaining notes are on the crystal's structure and ground state.", "The magnetic order is undecided, since the lowest states are too close to rank with confidence. DFT often gives a metal weak moments that the real one lacks, so this one's may not be real."]}, "run_times": {"this_property": ["r²SCAN single point with electric field gradients, 2 runs (9 atoms, spin-polarised): 91 s (882 k-points) and 2.8 min (1,944 k-points) on 16 vCPUs (AMD EPYC)."]}}